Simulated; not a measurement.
{"formula": "Hf3Nb3Sn2", "space_group": "R32", "property": "optical response and colour of a metal", "method": {"name": "r²SCAN", "program": "dft", "known_error": "In our tests on 21 metals, its reflectance near 633 nm missed the measured one by 4 percentage points in the median, but by 19 to 28 in copper, TiN and AuAl₂, and in an earlier test by 38 in VN."}, "notes": ["The spectrum is that of independent particles, without local fields or spin–orbit coupling. The free electrons' damping isn't calculated, but taken as 0.1 eV. The transitions between bands are smeared by 0.1 eV, and their lifetimes, which would smooth peaks and dips, are left out.", "A reflectance is a flat surface's at normal incidence, and the colour is that of its mirror reflection in daylight. They and ε are means over polarisations. The film is free-standing and has that mean ε, and the sunlight is AM1.5G. The sphere is far smaller than the wavelength, and a value for a range is a mean over photon energy.", "The lowest plasmon is taken as the first energy at which ε₁ rises through zero with an ε₂ under 2, or under 5 if that zero is sharp. The strongest peak of energy loss can lie far higher. Over 8 eV ε₁ often grazes zero, so the plasmon can be many eV wide, and another zero could have counted. Its energy hasn't been tested against measurement."], "caution": "The crystal's structure or ground state is in some doubt; see the notes after the results.", "values": {"unscreened_plasma_energy_of_free_electrons_eV": 3.43, "least_unscreened_plasma_energy_over_polarisations_eV": 3.32, "polarisation_of_plasmon_and_onset": "none, as they are those of the mean ε", "lowest_plasmon_eV": 17.96, "interband_onset_eV": null, "reflectance_percent": {"450 nm": 49, "550 nm": 55, "633 nm": 55, "650 nm": 55}, "permittivity_at_633_nm": {"ε1": 0.48, "ε2": 22}, "interband_ε2": {"0.5 eV": 93, "0.75 eV": 46, "1 eV": 31, "1.25 eV": 23, "1.5 eV": 25, "2 eV": 22, "3 eV": 15, "5 eV": 10}, "colour_CIELAB": {"L*": 79, "a*": -1, "b*": 5, "C*": 5}, "sunlight_absorbed_by_an_opaque_piece_percent": 41, "daylight_through_a_10_nm_film_percent": 22, "width_of_hyperbolic_range_eV": 0.0, "absorption_of_a_small_sphere_in_water_um2_per_um3": {"400 to 700 nm": 15, "700 to 1350 nm": 5.6}, "mean_interband_ε2_from_800_to_2500_nm": 38}, "structure": {"cell": {"a": 7.662, "c": 9.48}, "sites": [["Hf", "9d", 0.7455, 0, 0], ["Nb", "9e", 0.2438, 0, 0.5], ["Sn", "6c", 0, 0, 0.2508]], "relaxed_in": "r²SCAN", "starting_structure": "a calculated one, made by putting other elements into a structure from the Materials Project or the Crystallography Open Database and relaxing it with the learned potential PET-OMat"}, "ground_state": {"method": "r²SCAN", "program": "dft", "energy_above_hull_meV_per_atom": 71, "magnetic_order": "none", "kind_of_order_is_decided_in_this_method": false}, "notes_on_the_results": {"notes": ["The free electrons' plasma energy is 3.43 eV (3.5 across c and 3.3 along c). The mean ε₁ first rises through zero at 1.35 eV, but with an ε₂ of 25 that is too damped to count as a plasmon. The lowest zero that is sharp, or has little loss, is the plasmon at 17.96 eV.", "The mean ε₂ of the transitions between bands is already over 1 at 0.3 eV, the lowest energy that is looked at, so no onset is given. A clear window, in which it stays under 1 just above the plasmon, is looked for only where the plasmon lies under 5 eV.", "The absorption of a small sphere of it in water has no strong, clear peak between 0.5 and 5 eV, but rises to 48 μm² per μm³ by 5 eV. The sphere's plasmon needs ε₁ near −3.5 and a small ε₂.", "From 4.55 eV to 5.08 eV, ε₁ is negative for one polarisation and positive for another, and that is the widest of several such stretches. But to count as hyperbolic it has to be larger in size than ε₂ in both, and no such range is 0.05 eV wide. Within that stretch it comes nearest at 4.76 eV, where ε is 0.59 + 9.9i across c and −0.67 + 11i along c.", "The remaining notes are on the crystal's structure and ground state.", "The magnetic order is undecided, since the lowest states are too close to rank with confidence."]}, "run_times": {"this_property": ["r²SCAN single point with independent-particle optics (8 atoms, 500 k-points, 152 bands, k·p interpolation between the k-points): 2.1 min on 4 vCPUs (AMD EPYC)."]}}